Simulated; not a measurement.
{"formula": "La12RhIr6", "space_group": "R-3", "property": "orbital make-up of the electronic states", "method": {"name": "r²SCAN, with Löwdin's projections of the states", "program": "our DFT code", "known_error": "In our tests on 61 crystals, our DFT code and VASP agreed within 0.05 eV on a centre and 1 point on a share nine times in ten, but another choice of orbitals often changes a share by 10 to 60% of itself, and typically moves a centre by 0.1 eV, or by 0.3 for an early metal's d and 0.7 for a metal's p."}, "notes": ["Our DFT code projects the states on free atoms' orbitals, made orthogonal by Löwdin's method, and our own script averages over energy, so counts and shares are approximate.", "A shell's centre is the mean energy of the middle 80% of its filled states, over all its element's atoms, and its marks are the means around their 10% and 90% points. Its count includes its share of the bonds, so a formally empty shell has one too.", "Energies are from the Fermi level, and states are counted down to −12 eV, or −17 for La 5d. A shell may have gaps between its marks, so its centre is a mean and needn't be a level. Weight in a distant band can pull a mark far out, and the centre too.", "Densities of states are of both spins, and are converged to about 5%, except beside narrow peaks and in dips. Those at the Fermi level are averaged over about 0.1 eV, so beside a steep edge they take in its tail.", "The rest of the states lies in shells that aren't named, such as most elements' outer s, or in no orbital, as between the atoms. Most metals' empty p shells aren't projected on, so their neighbours' counts and shares take in part of that weight.", "The d shell of La is wide enough to take in part of the neighbours' states, so its weight in the filled states and at the Fermi level can be too high.", "The f shell of La is empty in the free atom, so its count is mixed in from other states, and its weight in the filled states and at the Fermi level depends much on the projection.", "These states are calculated without spin–orbit coupling, which would split Ir 5d."], "structure": {"cell": {"a": 12.851, "c": 12.182}, "sites": [["La", "18f", 0.0223, 0.2141, 0.3927], ["La", "18f", 0.0347, 0.2066, 0.884], ["Rh", "3a", 0, 0, 0], ["Ir", "18f", 0.0456, 0.2642, 0.651]], "relaxed_in": "r²SCAN", "starting_structure": "a calculated one from the Alexandria database"}, "values": {"filled_shells": {"La 5d": {"electrons_per_atom": 2.1, "centre_eV": -2.23, "lower_mark_eV": -3.6, "upper_mark_eV": -0.4}, "La 4f": {"electrons_per_atom": 0.2, "centre_eV": -2.38, "lower_mark_eV": -3.3, "upper_mark_eV": -0.5}, "Rh 4d": {"electrons_per_atom": 8.3, "centre_eV": -3.05, "lower_mark_eV": -3.6, "upper_mark_eV": -2.4}, "Ir 5d": {"electrons_per_atom": 8.0, "centre_eV": -2.68, "lower_mark_eV": -3.3, "upper_mark_eV": -2.2}}, "states_at_the_fermi_level_per_eV_per_atom": 0.64, "mean_states_per_eV_per_atom_in_ranges_from_the_fermi_level": {"−1.5 to 0 eV": 0.53, "−0.3 to 0 eV": 0.5, "0 to 0.3 eV": 0.88, "0 to 1.5 eV": 1.09}, "shares_at_the_fermi_level_percent": {"La 5d": 70, "La 4f": 6, "Ir 5d": 5, "Rh 4d": 1, "the rest": 18}, "states_at_the_fermi_level_per_eV_per_atom_of_its_element": {"La 5d": 0.72, "La 4f": 0.058, "Rh 4d": 0.076, "Ir 5d": 0.11}}, "ground_state": {"method": "r²SCAN", "program": "our DFT code", "energy_above_hull_meV_per_atom": 7, "magnetic_order": "none"}, "notes_on_the_results": {"notes": ["Within 1.5 eV of the Fermi level the density of states, per eV and atom and averaged over about 0.1 eV, is highest (1.64) at the upper end of that range. Unaveraged, it is under 0.002, as in a gap or a very light band, from about −1.58 to −1.38 eV."]}, "run_times": {"this_property": ["Our DFT code, r²SCAN single point with density of states (19 atoms, 5×5×5 k-mesh, 8×8×8 k-mesh for the density of states): 76 s on 16 vCPUs (AMD EPYC)."]}}